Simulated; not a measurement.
{"formula": "AgTaO3", "space_group": "R-3c", "property": "point defect", "of": {"defect": "Ag on Ta's site"}, "method": {"name": "HSE06 supercell at one k-point, with the atoms held where r²SCAN left them after a search in PBEsol, and corrected for its size", "program": "VASP 6.6.1, with our DFT code for the band gap and the permittivities, and pydefect 0.10.1 for the correction"}, "notes": ["Where Ag has a partly filled d or f shell, its levels are less sure, since its structures and spins come from semilocal functionals, and a hybrid too can misplace such a shell.", "Each charge's spin was chosen at a k-point that splits degenerate levels, and in PBEsol unless another came close there, so a higher one may be the true one. Only the nearest neighbours are listed, so longer bonds may be left out.", "In such a compound of Ta, HSE06's gap may be too wide as well as too narrow, and the levels' depths err with it.", "The remaining notes are on the crystal's structure and ground state.", "r²SCAN puts Cu's and Ag's filled d levels too high, so such a compound's gap is typically 0.8 to 1.5 eV too narrow, and can close."], "caution": "Some of these results are doubtful; see the notes after them.", "structure": {"cell": {"a": 5.522, "c": 13.763}, "sites": [["Ag", "6a", 0, 0, 0.25], ["Ta", "6b", 0, 0, 0], ["O", "18e", 0.442, 0, 0.25]], "relaxed_in": "r²SCAN", "starting_structure": "a calculated one from the Materials Project"}, "values": {"host_band_gap_eV": 3.37, "stable_charges": null, "transition_levels": [{"charges": "+2/-2", "above_valence_band_eV": 0.58, "below_conduction_band_eV": 2.8}, {"charges": "-2/-3", "above_valence_band_eV": 1.06, "below_conduction_band_eV": 2.32}, {"charges": "-3/-4", "above_valence_band_eV": 2.0, "below_conduction_band_eV": 1.38}]}, "ground_state": {"method": "r²SCAN", "program": "our DFT code", "energy_above_hull_meV_per_atom": 0, "magnetic_order": "none"}, "notes_on_the_results": {"notes": ["Charges from +4 to −4 were calculated, in a supercell of 60 atoms whose images lie 9.6 Å apart. There, at one mean-value k-point, away from Γ, VASP relaxed 34 defect structures with PBEsol, and then, with r²SCAN, the best at each charge that the defect held. A relaxation stops, often at its first step in the second functional, once it is predicted to gain under 4 meV more in the first or 8 meV in the second, and that gain is counted. One that runs out of steps may have up to 50 meV left. The size correction (after Kumagai and Oba) uses a static permittivity taken as over 200. In our DFT code's perturbation theory with r²SCAN a polar vibration is too near zero in frequency to fix the permittivity, and that vibration is taken as real and very soft.", "VASP then ran HSE06 on nine of the defect's structures and on the perfect cell, with the atoms held. Those are the states that were stable in r²SCAN or might become so, with any other spin that lay lowest in PBEsol but that neither of the two could hold, and the hybrid hasn't tested any other charge. The valence-band top is the perfect cell's highest level, moved by r²SCAN's step from its k-point to the true top, and the gap of 3.4 eV is HSE06's by our DFT code. These values leave out spin–orbit coupling, which narrows the ground state's gap by 0.06 eV.", "A carrier that is widely spread in r²SCAN isn't shown to be localised in the hybrid. In so small a cell its exchange with itself and the size correction then make its level too deep, so that isn't settled.", "A charge of +4 isn't counted, since its last carriers may belong to the host, and stay near the defect only in so small a cell. But it may be a real state of the defect.", "As the Fermi level rises through the gap, the defect's charge seems to go from +4 to +2, then −2, then −3, then −4. (+4/+2) isn't settled, and came out 0.34 eV above the valence-band top and 3.03 eV below the conduction-band bottom. It takes more than one electron at once (negative U), and there the charge +3 lies 0.20 eV higher. (+2/−2) lies 0.58 eV above the valence-band top and 2.80 eV below the conduction-band bottom. It takes more than one electron at once (negative U), and there the charge +1 lies 0.08 eV higher, 0 lies 0.62 eV higher and −1 lies 0.31 eV higher. (−2/−3) lies 1.06 eV above the valence-band top and 2.32 eV below the conduction-band bottom. (−3/−4) lies 2.00 eV above the valence-band top and 1.38 eV below the conduction-band bottom.", "Counting from the valence-band top, the study from r²SCAN's energies, in the same gap, has (+4/+3) at 0.22 eV; (+3/+2) at 0.93 eV; (+2/+1) at 0.99 eV; (+1/−2) at 0.99 eV; (−2/−3) at 1.40 eV; (−3/−4) at 2.07 eV. Not all of that study's levels are settled.", "At a charge of −4, it has 6 O at 2.25 to 2.29 Å, where Ta had 6 O at 1.99 Å. At a charge of −3, with one unpaired electron and 56% of the atoms' spin on one Ag, it has 6 O at 2.13 to 2.30 Å, where Ta had 6 O at 1.99 Å. At a charge of −2, with two unpaired electrons and 43% of the atoms' spin on one Ag, it has 6 O at 2.13 Å, where Ta had 6 O at 1.99 Å. At a charge of +2, with four unpaired electrons, it has 6 O at 2.14 to 2.20 Å, where Ta had 6 O at 1.99 Å. At a charge of +4, with two unpaired electrons and 55% of the atoms' spin on two Ag and two O, it has 6 O at 2.08 to 2.34 Å, where Ta had 6 O at 1.99 Å.", "At a charge of +4, HSE06 leaves a force of 0.9 eV/Å, net of any in the perfect cell, on an atom, so that state might gain up to some tenths of an eV by relaxing.", "In r²SCAN another spin lay about as low at a charge of +1. The hybrid may not have been run with that spin, so such a charge may be more stable than it seems here."], "on_the_method": {"known_error": "This sort of defect wasn't checked systematically, but donors' levels deeper than 0.1 eV were 0.3 eV from measured ones on average, and anion vacancies' 0.5 eV."}}, "run_times": {"this_property": ["Our DFT code, HSE06 single point with band energies (10 atoms, 4×4×4 k-mesh, bands at 2 k-points): 22 s on 16 vCPUs (AMD EPYC).", "Our DFT code, r²SCAN single point with band energies (10 atoms, 196 k-points, bands at 4 k-points): 9 s on 4 vCPUs (AMD EPYC).", "Our DFT code, r²SCAN DFPT Γ-point phonons, permittivity and Born charges with their ground state (10 atoms, 5×5×5 k-mesh, further k-points of its own for the field's response): 20 s on 16 vCPUs (AMD EPYC).", "Our DFT code, r²SCAN DFPT Γ-point phonons with their ground state (10 atoms, 8×8×8 k-mesh): 35 s on 16 vCPUs (AMD EPYC).", "pydefect, finite-size charge corrections, 50 runs: 2 to 4 s each on 4 vCPUs, summing to 1.9 min.", "Its runs, timed or not, include those on the perfect crystal, and the semilocal search for the defect's structures."]}}